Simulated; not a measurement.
{"formula": "Er2MgSe4", "space_group": "Fd-3m", "property": "point defect", "of": {"defect": "Se vacancy"}, "method": {"name": "HSE06 supercell at one k-point, with the atoms held where r²SCAN+rVV10 left them after a search in PBEsol, and corrected for its size", "program": "VASP 6.6.1, with our DFT code for the band gap and the permittivities, and pydefect 0.10.1 for the correction", "known_error": "Seven anion vacancies' levels were 0.5 eV from measured ones on average."}, "notes": ["Charges from +2 to 0 were calculated, in a supercell of 56 atoms whose images lie 11.5 Å apart. There, at one mean-value k-point, away from Γ, VASP relaxed seven defect structures with PBEsol, and then, with r²SCAN+rVV10, the best at each charge that the defect held. A relaxation stops, often at its first step in the second functional, once it is predicted to gain under 4 meV more in the first or 8 meV in the second, and that gain is counted. One that runs out of steps may have up to 50 meV left. The size correction (after Kumagai and Oba) uses a static permittivity of 12.3.", "Only the nearest neighbours are listed, so longer bonds may be left out.", "The remaining notes are on the crystal's structure and ground state.", "Er is calculated as trivalent, with its 4f electrons held in the core, so their moment and levels are left out. Its PAW file is pslibrary's, regenerated with an added f projector that was set by agreement with VASP.", "The gap in r²SCAN+rVV10 is typically 20 to 30% too narrow, by our tests."], "caution": "Some of these results are doubtful; see the notes after them.", "structure": {"origin_choice": 2, "cell": {"a": 11.488}, "sites": [["Er", "16c", 0, 0, 0], ["Mg", "8b", 0.375, 0.375, 0.375], ["Se", "32e", 0.2452, 0.2452, 0.2452]], "relaxed_in": "r²SCAN+rVV10", "starting_structure": "a calculated one from the Materials Project"}, "values": {"host_band_gap_eV": 2.18, "stable_charges": [2, 0], "further_charges_may_be_stable": true, "transition_levels": [{"charges": "+2/0", "above_valence_band_eV": 1.99, "below_conduction_band_eV": 0.19}]}, "ground_state": {"method": "r²SCAN+rVV10", "program": "our DFT code", "energy_above_hull_meV_per_atom": 4, "magnetic_order_without_4f_moments": "none"}, "notes_on_the_results": {"notes": ["VASP then ran HSE06 on three of the defect's structures and on the perfect cell, with the atoms held. Those are the states that were stable in r²SCAN or might become so, and the hybrid hasn't tested any other charge. The valence-band top is the perfect cell's highest level, moved by r²SCAN's step from its k-point to the true top, and the gap of 2.2 eV is HSE06's by our DFT code. The 4f electrons of Er are held in the core, so any band edge, level or trapping that they would bring is left out.", "As the Fermi level rises through the gap, the defect's charge goes from +2 to 0. (+2/0) lies 1.99 eV above the valence-band top and 0.19 eV below the conduction-band bottom. It takes more than one electron at once, but there the charge +1 lies 0.05 eV higher by a hydrogen-like estimate, so near that a negative U isn't shown. No negative state was found to be stable in the gap.", "Counting from the valence-band top, the study from r²SCAN+rVV10's energies, in the same gap, has (+2/+1) at 1.87 eV; (+1/0) at 1.89 eV.", "At a charge of +2, one Mg atom nearby moves 1.7 Å away from the site, and then has 3 Se at 2.59 Å. At a charge of 0, its nearest Mg (at first 2.58 Å away) moves about 0.75 Å inwards, and its 3 nearest Er (at first 2.82 Å away) move by under 0.05 Å on average.", "No run was made at a negative charge, since the search stops where PBEsol shows no level of the defect's own for more electrons, so such a state isn't ruled out.", "A charge of +1 came out stable in r²SCAN, and here its energy is only an estimate, so the level that skips it may be false.", "The remaining notes are on the crystal's structure and ground state.", "Learned potentials relaxed some other structures of this formula and put them higher, and DFT didn't calculate them, so one may still be lower."]}, "run_times": {"this_property": ["Our DFT code, r²SCAN single point, 2 runs (14 atoms): 7 s (3×3×3 k-mesh) and 19 s (5×5×5 k-mesh) on 4 vCPUs.", "Our DFT code, r²SCAN single point with band energies, 3 runs (14 atoms): from 10 s (3×3×3 k-mesh, bands at 2 k-points) to 14 s (3×3×3 k-mesh, bands at 22 k-points) on 4 vCPUs, summing to 36 s.", "Our DFT code, HSE06 single point (14 atoms, 3×3×3 k-mesh): 22 s on 16 vCPUs (AMD EPYC).", "Our DFT code, r²SCAN DFPT Γ-point phonons, permittivity and Born charges with their ground state (14 atoms, 4×4×4 k-mesh, 6×6×6 k-mesh for the field's response in a reduced basis): 4.2 min on 16 vCPUs (AMD EPYC).", "pydefect, finite-size charge corrections, 8 runs: 2 s each on 4 vCPUs, summing to 16 s.", "Its runs, timed or not, include those on the perfect crystal, and the semilocal search for the defect's structures."]}}